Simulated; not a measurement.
{"formula": "Gd3Ga5O12", "space_group": "Ia-3d", "property": "the elastic constants, and the bulk, shear and Young's moduli, in HSE06", "method": {"name": "small strains in HSE06, starting from the crystal as relaxed in HSE06", "program": "dft", "run_in": "HSE06", "as_run": ["The DFT code strained the relaxed crystal in HSE06. Its stresses aren't corrected for its coarse k-mesh, since we make no such correction for a magnetic insulator."], "in_general": "The crystal is relaxed in HSE06, with D3 dispersion if its ground state is in HSE06+D3 or has layers, chains or molecules, and strained slightly along each independent direction, in its magnetic order. Each cell's atoms are relaxed on a coarse k-mesh, and r²SCAN's change of stress on a fine one corrects for that, except in magnetic, correlated or nearly gapless insulators. The moduli are Hill's means at 0 K. The DFT code relaxes the crystal and each strained cell's atoms, and gives the stresses. Our own scripts combine them and fit the constants."}, "notes": ["The DFT code strained the relaxed crystal in HSE06. Its stresses aren't corrected for its coarse k-mesh, since we make no such correction for a magnetic insulator."], "structure": {"cell": {"a": 12.38}, "sites": [["Gd", "24c", 0.125, 0, 0.25], ["Ga", "16a", 0, 0, 0], ["Ga", "24d", 0.375, 0, 0.25], ["O", "96h", 0.0284, 0.0537, 0.6495]], "relaxed_in": "HSE06", "starting_structure": "a measured one from the Crystallography Open Database"}, "values": {"bulk_modulus_in_HSE06_in_GPa": 171, "shear_modulus_in_HSE06_in_GPa": 88, "Young's_modulus_in_HSE06_in_GPa": 225}, "notes_on_the_results": {"notes": ["Elastic constants in GPa (atoms relaxed under strains of about 1%, averaged over magnetic domains): C₁₁ = 282, C₁₂ = 115, C₄₄ = 90.8.", "A polycrystal, by Hill's mean: bulk modulus 171 GPa, shear modulus 87.8 GPa, Young's modulus 225 GPa, Poisson's ratio 0.28."]}, "run_times": {"this_calculation": ["HSE06 relaxation in a fixed cell for the elastic constants, 5 runs (80 atoms, 2 k-points, spin-polarised): from 15 min to 52 min (both of those: 5 steps) on 32 vCPUs, summing to 2.4 h."]}}